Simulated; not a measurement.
{"formula": "TaCr2", "space_group": "Fd-3m", "property": "plasma frequency and Fermi velocity", "method": {"name": "r²SCAN", "program": "The DFT code and BoltzTraP2 26.3.1", "known_error": "In our tests on 28 metals, its plasma frequencies missed the measured ones by 13% in the median and were mostly too high, most of all in the magnets Fe and FeSn, at 1.7 and 2.6 times the measured."}, "notes": ["BoltzTraP2 interpolated the bands from 104 irreducible k-points. The sums over the Fermi surface are at 300 K, without spin–orbit coupling. The plasma frequency is Drude's, unscreened. All electrons are taken to have one mean free path λ, which isn't calculated. Correlations that make electrons heavier are left out.", "The remaining notes are on the crystal's structure and ground state.", "r²SCAN puts the magnetic metals Cr, Fe and Co too low in energy beside many of their compounds, so one that has been made can seem unstable, most of all where that element is among its competing phases."], "structure": {"origin_choice": 2, "cell": {"a": 6.893}, "sites": [["Ta", "8a", 0.125, 0.125, 0.125], ["Cr", "16d", 0.5, 0.5, 0.5]], "relaxed_in": "r²SCAN", "starting_structure": "a calculated one from the Materials Project"}, "values": {"plasma_frequency_eV": 4.16, "rms_fermi_velocity_1e5_m_per_s": 3.24, "resistivity_times_mean_free_path_1e-16_ohm_m2": 10.2}, "ground_state": {"method": "r²SCAN", "program": "dft", "energy_above_hull_meV_per_atom": 60, "magnetic_order": "none"}, "run_times": {"this_property": ["r²SCAN single point with band energies, 3 runs (6 atoms, 8×8×8 k-mesh): from 5 s (bands at 45 k-points) to 14 s (bands at 320 k-points) on 4 vCPUs (Intel Xeon), summing to 27 s.", "BoltzTraP2, band interpolation and Boltzmann transport, 2 runs (6 atoms, 5 bands): 7 s (45 irreducible k-points) and 7 s (104 irreducible k-points) on 4 vCPUs (AMD EPYC).", "Together these used 2.7 vCPU-minutes."]}}